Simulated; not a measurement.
{"title": "Ligand's substitution by a radical, on θ-TaN(0001), with a full layer of NH in the places of the next N: first Ta(NMe₂)₅ binds at N–H and loses NMe₂ as HNMe₂; and in this step the radical NH replaces the grafted group's NMe₂, which leaves as a radical", "sort": "ligand's substitution by a radical", "process": "Steps of this sort occur in a plasma's half-cycle of atomic layer deposition. These molecules and this surface are one of many combinations that were calculated for comparison, and need not be a working process.", "equation": "N–Ta(NMe₂)₄* + NH → N–Ta(NMe₂)₃(NH)* + NMe₂", "notation": "A star marks what is bound to the surface. The atoms before a grafted atom count the surface's hydrogens that its ligands have taken, and it may be bonded to more. NMe₂ is dimethylamido.", "surface": "θ-TaN(0001), with a full layer of NH in the places of the next N, carrying the product of N–H* + Ta(NMe₂)₅ → N–Ta(NMe₂)₄* + HNMe₂. Its Ta atom is bonded to one N of the face's own", "molecules": ["Ta(NMe₂)₅, pentakis(dimethylamido)tantalum (PDMAT)", "NH, imidogen"], "series": [{"series": "on θ-TaN(0001), with a full layer of NH in the places of the next N: first TaL₅ binds at N–H and loses L as HL; and in this step the radical NH replaces the grafted group's L, which leaves as a radical", "what_changes": "the ligand L", "here": "NMe₂"}, {"series": "on θ-TaN(0001), with a full layer of NH in the places of the next N: first Ta(NMe₂)₅ binds at N–H and loses NMe₂ as HNMe₂; and in this step the radical R replaces the grafted group's NMe₂, which leaves as a radical", "what_changes": "the radical R", "here": "NH"}], "method": {"slab": "The slab was cut from the bulk crystal, with 7 atomic layers, and Ta outermost on both sides. The lowest 3 are held at the bulk's places. The cell has r²SCAN+rVV10's own lattice constants. θ-TaN has the structure of WC, and isn't the usual hexagonal phase, ε. Barrier films are mostly cubic or amorphous. The full, ordered layer is an idealised ending. For this record DFT relaxed all but the 36 held atoms of the slab's 144 (Ta₄₉C₈H₃₅N₅₂), in a periodic cell of 10.15 by 10.15 Å at 120° (0.89 nm²) that is 27.5 Å high.", "dft": "Plane-wave PAW DFT in our DFT code, with a cutoff of 510 eV (around which the plane waves fade out), a 3×3 mesh of k-points shifted from Γ by 0.5 and 0.5 of a step, Gaussian smearing of 0.2 eV and a dipole correction. Each gas is one molecule in a box, at the same cutoff. Structures were converged on r²SCAN+rVV10's own forces, to 0.03 eV/Å unless a doubt says otherwise, by our optimiser, in which a learned potential only chooses the next point. Each energy is then a single point with a search for lower electronic states, magnetic ones included. The values in rev-vdW-DF2 and RPBE are such single points on r²SCAN+rVV10's structures, and not those methods' own minima or saddles. RPBE has no dispersion term, so can put a state that dispersion binds, as it does a large adsorbed molecule, far too high.", "search": "Paths were searched with the potential PET-MAD (PET-MAD-S 1.6, learned from r²SCAN without spin), with D3(BJ) added. From 3 choices of reacting atoms it relaxed 160 poses with the bonds half made, tried to climb from 0 of them to saddles, and drove the bonds from 52 other starts, and found 0 paths. A path, or another reaction altogether, may exist.", "zero_point_terms": "They are harmonic, from the vibrations of 16 atoms at and around the reacting bonds, with all the others held. Each is for r²SCAN+rVV10's own states, and needn't suit a method whose value is between others.", "warnings": "The optimiser's points go through the program's interface for dynamics, which can warn of a trajectory's energy whenever the search jumps to an unrelated structure. A real change of electronic state at a given structure shows against its single point, and is then listed as a doubt."}, "known_errors": ["This sort of step hasn't been checked against measurements. Where 17 of our saddles' energies from the gas were set against experiments, mostly for small molecules on silicon and metals, r²SCAN+rVV10 was off by 0.38 eV on average (70% of their mean size), and too low in 16. On the same structures the error was 0.30 eV (55%) in rev-vdW-DF2, 0.28 eV (51%) in RPBE.", "In 97 random steps of this kind, searched with one potential, a second search with twice the tries found a path more than 0.1 eV lower, or one with no barrier, in 16, where barriers averaged 0.9 eV. Three slower ones hadn't ended, and neither search can find a mechanism that wasn't among its routes.", "On our structures, mostly of non-metals, VASP's single points repeated 133 of r²SCAN+rVV10's barriers to 0.008 eV on average (1% of their mean size), and 159 reaction energies to 0.012 eV (1%). A finer k-mesh moved such values by under 0.01 eV on average (under 1%), and by 0.17 eV at most.", "Energies are electronic ones, extrapolated to no smearing, with no zero-point, thermal or entropy terms and no spin–orbit coupling. They hold for this slab and coverage, and the slab's size wasn't varied for this case."], "doubts": ["Some of these results are doubtful; see the notes after them."], "reacting_bonds": {"where_the_product's_search_began": "at the grafted Ta", "bonds_to_form": ["Ta108–N145"], "bonds_to_break": ["Ta108–N128"]}, "outcome": "No path for this step was found, so the barrier is unknown. One search ended thus: “The search with the potential found no path.” The product is the lowest that a separate search with the potential found, relaxed by DFT.", "values": [{"quantity": "barrier", "definition": "No path was found.", "eV": null}, {"quantity": "reaction energy", "definition": "The energy of the products apart less that of the reactants apart. It's negative where the step releases energy.", "eV": {"r²SCAN+rVV10": -1.54, "rev-vdW-DF2": -1.7, "RPBE": -2.35}, "agreement": "The slab's 2 methods with dispersion agree on the sign, and span 0.16 eV, or 10% of r²SCAN+rVV10's value. RPBE, without dispersion, has the same sign as r²SCAN+rVV10.", "zero_point_term_to_add_eV": {"r²SCAN+rVV10": 0.01}}], "notes": ["In rev-vdW-DF2 the atoms' moments differ much from r²SCAN+rVV10's in the surface before the step and the surface after the step.", "In RPBE the atoms' moments differ much from r²SCAN+rVV10's in the surface before the step and the surface after the step."], "states": {"about": "All of these are r²SCAN+rVV10's, unless a key names another method. An atom's number is its place in the cell, and a bonded neighbour is any atom within about 1.3 times the sum of the covalent radii, which at a saddle can be a mere contact. Stiff vibrations are the harmonic ones above 1300 cm⁻¹, of the atoms around the reacting bonds alone. Atoms' moments are Hirshfeld's. Where a molecule has no bound empty level, its LUMO is a state of its box. A d band's centre is taken from 10 eV below the Fermi level to 5 eV above. The dipole is the whole cell's, and is positive where its positive end is on top.", "in_order": [{"state": "the surface before the step", "is": "a minimum", "lengths_Å": {"Ta108–N128": 2.03}, "bonded_neighbours_Å": {"Ta108": "N85 1.97, N137 2.03, N128 2.03, N119 2.14, N110 2.14", "N128": "C129 1.44, C127 1.45, Ta108 2.03"}, "bader_charges_e": {"Ta108": 2.63, "N128": -1.2}, "moments_muB": {"cell": -0.51, "Ta108": 0.0, "N128": 0.0}, "work_function_eV": 3.3, "d_band_centres_from_the_fermi_level_eV": {"Ta108": 0.31}, "dipole_e_Å": 0.95}, {"state": "the arriving gas", "is": "a molecule of NH", "stiff_vibrations_per_cm": [3262], "bonded_neighbours_Å": {"N145": "H146 1.04"}, "bader_charges_e": {"N145": -0.32}, "moments_muB": {"molecule": 2.0, "N145": 1.89, "H146": 0.11}, "homo_lumo_gap_eV": {"r²SCAN+rVV10": 5.11}}, {"state": "the surface after the step", "is": "a minimum", "lengths_Å": {"Ta108–N145": 1.84}, "stiff_vibrations_per_cm": [3537], "bonded_neighbours_Å": {"Ta108": "N145 1.84, N85 2.02, N137 2.08, N110 2.15, N119 2.16", "N145": "H146 1.01, Ta108 1.84"}, "bader_charges_e": {"Ta108": 2.6, "N145": -1.29}, "moments_muB": {"cell": 0.24, "Ta108": 0.0, "N145": 0.02}, "work_function_eV": 3.99, "cell's_moment_by_method_muB": {"r²SCAN+rVV10": 0.2, "rev-vdW-DF2": 0.0, "RPBE": 0.0}, "dipole_e_Å": 0.62}, {"state": "the leaving gas", "is": "a molecule of C₂H₆N", "bonded_neighbours_Å": {"N128": "C127 1.43, C129 1.43"}, "bader_charges_e": {"N128": -0.78}, "moments_muB": {"molecule": 1.0, "N128": 0.74}, "homo_lumo_gap_eV": {"r²SCAN+rVV10": 3.27}}]}, "structures": {"about": "Positions in Å of the reacting groups and the atoms that hold them, with the vacuum along +z. The slab is periodic in its plane, so two bonded atoms may be printed a cell apart. The minima and saddles are r²SCAN+rVV10's.", "the surface before the step": "N85 -1.69 5.86 16.07; Ta108 -1.71 5.89 18.03; N110 0.01 7.04 18.58; N119 -3.44 4.77 18.59; C127 -0.58 4.61 20.41; N128 -0.68 4.42 18.97; C129 -0.09 3.15 18.63; H130 -0.71 5.65 20.69; H131 0.42 4.30 20.76; H132 -1.32 4.00 20.95; H133 0.99 3.14 18.88; H134 -0.54 2.32 19.20; H135 -0.19 2.94 17.57; N137 -2.75 7.38 18.95", "the surface after the step": "N85 -1.68 5.88 15.95; Ta108 -1.67 5.89 17.97; N110 -3.49 6.91 18.50; N119 0.12 4.82 18.49; N137 -2.57 4.34 19.04; N145 -0.77 7.45 18.37; H146 -0.43 8.00 19.14"}, "notes_on_the_results": {"doubts": ["The new NH has no moment, so it's an imide with an electron from the metal, which the reaction energy includes.", "The program warned of the electronic state or energy of the surface before the step (unconfirmed state).", "The program warned of the electronic state or energy of the surface after the step (changed order, unconfirmed state)."]}, "run_times": ["search for the lowest product with the learned potential PET-MAD and D3(BJ), 2 runs (146 to 154 atoms): 451 to 1,194 s each on 16 vCPUs (AMD EPYC).", "first guesses at the step's saddles with the learned potential PET-MAD and D3(BJ) (154 atoms): 645 s on 16 vCPUs (Intel Xeon).", "relaxations with a learned potential, and not DFT (144 atoms): 62 s on one shared H100.", "checks of the proposed structures with the learned potential PET-MAD and D3(BJ) (154 atoms): 70 s on 8 vCPUs (Intel Xeon).", "r²SCAN+rVV10 relaxation in our DFT code, with the learned potential PET-MAD choosing the steps (108 atoms): 159 s on 16 vCPUs (AMD EPYC).", "r²SCAN+rVV10 single point in our DFT code, with a search for lower electronic states (108 atoms): 7,406 s on 16 vCPUs (AMD EPYC).", "r²SCAN+rVV10 relaxation of a molecule in our DFT code, with the learned potential PET-MAD choosing the steps (46 atoms): 51 s on 16 vCPUs (AMD EPYC).", "r²SCAN+rVV10 single point of a molecule in our DFT code, with a search for lower electronic states (46 atoms): 48 s on 16 vCPUs (AMD EPYC).", "r²SCAN+rVV10 relaxation in our DFT code, with the learned potential PET-MAD choosing the steps, 11 runs (137 to 144 atoms): 2,120 to 11,972 s each on 32 vCPUs (AMD EPYC, Intel Xeon).", "r²SCAN+rVV10 single point in our DFT code, with a search for lower electronic states, 11 runs (137 to 144 atoms): 2,631 to 13,201 s each on 32 vCPUs (AMD EPYC, Intel Xeon).", "search for the step's paths with the learned potential PET-MAD and D3(BJ) (146 atoms): 20,253 s on 16 vCPUs (AMD EPYC).", "r²SCAN+rVV10 relaxation of a molecule in our DFT code, with the learned potential PET-MAD choosing the steps, 2 runs (2 to 9 atoms): 24 to 84 s each on 8 vCPUs (AMD EPYC).", "r²SCAN+rVV10 single point of a molecule in our DFT code, with a search for lower electronic states, 2 runs (2 to 9 atoms): 17 to 45 s each on 8 vCPUs (AMD EPYC, AMD EPYC 9755).", "rev-vdW-DF2 single point of a molecule in our DFT code, with a search for lower electronic states, 2 runs (2 to 9 atoms): 17 to 19 s each on 8 vCPUs (AMD EPYC).", "RPBE single point of a molecule in our DFT code, with a search for lower electronic states, 2 runs (2 to 9 atoms): 9 to 12 s each on 8 vCPUs (AMD EPYC).", "rev-vdW-DF2 single point in our DFT code, with a search for lower electronic states, 4 runs (137 to 144 atoms): 408 to 495 s each on 32 vCPUs (AMD EPYC, Intel Xeon, Intel Xeon 6975P-C).", "RPBE single point in our DFT code, with a search for lower electronic states, 4 runs (137 to 144 atoms): 476 to 996 s each on 32 vCPUs (AMD EPYC, Intel Xeon 6975P-C).", "r²SCAN+rVV10 force constants by finite differences in our DFT code, 4 runs (137 to 144 atoms): 4,817 to 6,941 s each on 32 vCPUs (AMD EPYC).", "r²SCAN+rVV10 force constants by finite differences in our DFT code, 2 runs (2 to 9 atoms): 53 to 209 s each on 8 vCPUs (AMD EPYC).", "r²SCAN+rVV10 search for saddles and their ends in our DFT code, with the learned potential PET-MAD choosing the steps (146 atoms): 54,022 s on 32 vCPUs (AMD EPYC)."]}